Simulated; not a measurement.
{"formula": "Cr4Rh4Pt5", "space_group": "I4/m", "property": "Bader charges", "method": {"name": "r²SCAN, with Bader's analysis of the density", "program": "our DFT code", "known_error": "In our tests on over 100 crystals, our DFT code's and VASP's mean charges of an element differed by 0.01 e in the median, and by about 0.3 e at most, in perchlorates, where our DFT code's match a calculation with all the electrons."}, "notes": ["Sites are numbered by element in the order of the structure's list, and are given only where an element's atoms differ by 0.05 e or more.", "A Bader charge is not an oxidation state: in a salt it's usually smaller, and in an alloy it also counts how the atoms share the space.", "Our own script averages the atoms' charges, and gives any maximum of the density on a bond between two like atoms of a non-metal or metalloid to those atoms.", "Electrons between the atoms, as in an electride, count as an atom's unless the density has a maximum there.", "The values leave out spin–orbit coupling.", "The remaining notes are on the crystal's structure and ground state.", "r²SCAN puts the magnetic metals Cr, Fe and Co too low in energy beside many of their compounds, so one that has been made can seem unstable, most of all where that element is among its competing phases.", "r²SCAN can give a metal moments that are too large, or that the real one lacks, and can choose the wrong order."], "structure": {"cell": {"a": 9.794, "c": 3.851}, "sites": [["Cr", "8h", 0.1521, 0.2323, 0], ["Rh", "8h", 0.0775, 0.6165, 0], ["Pt", "2a", 0, 0, 0], ["Pt", "8h", 0.3045, 0.4537, 0]], "relaxed_in": "r²SCAN", "starting_structure": "a calculated one from the Alexandria database"}, "values": {"mean_charges_e": {"Cr": 1.03, "Rh": -0.26, "Pt": -0.61}, "charges_of_unlike_sites_e": {"Pt1": -0.46, "Pt2": -0.64}, "mean_basin_volumes_Å3": {"Cr": 9.8, "Rh": 15.1, "Pt": 17.0}}, "ground_state": {"method": "r²SCAN", "program": "our DFT code", "energy_above_hull_meV_per_atom": 54, "magnetic_order": "antiferromagnetic"}, "run_times": {"this_property": ["Our DFT code, r²SCAN single point with Bader charges (26 atoms, 252 k-points, spin-polarised): 93 s on 16 vCPUs (Intel Xeon)."]}}